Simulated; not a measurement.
{"title": "The residual resistivity of amorphous Ta60Si15N25", "composition, at.%": {"Ta": 60.0, "Si": 15.0, "N": 25.0}, "series": ["The residual resistivity of amorphous Ta–Si–N with Ta:Si about 4:1", "The residual resistivity of amorphous Ta–Si–N with about 25 at.% N"], "method": "The Kubo–Greenwood formula, summed by our own script on the levels and velocities of plane-wave PAW DFT in VASP 6.6.1, in r²SCAN, PBEsol and LDA, all on structures that PBEsol relaxed at 520 eV on 2×2×2 k-points. Each method has one self-consistent run on each cell, on 8 other inequivalent k-points, at 400 eV, with a Gaussian smearing of 0.1 eV and the PBE PAW datasets N, Si and Ta. The runs have no spin, and no moments were tried. A periodic cell conducts perfectly by itself, so each one's conductivity, as a mean over directions, was summed with an added scattering rate η of 0.1 to 0.5 eV (a Lorentzian's half width), and fitted to 1/(ρ + aη) + cη. The result is the cells' mean ρ, and the extrapolation is our own. The atoms are at rest, so it leaves out phonons, as well as grain boundaries, surfaces, spin–orbit coupling and localisation beyond the cell.", "structures found by": "Three glasses of 140 atoms in a cube were quenched on the learned potential PET-MAD-XS, which has no spin, with every mass set to 40 u. Each random packing was held at 4200 K for 4 ps, cooled to 1260 K at a fixed volume, in 20 ps, and then further at zero pressure. The learned potential PET-MAD relaxed its atoms, and PBEsol then relaxed those and its volume. That is a far faster quench than any real one, and a deposited film may be less dense, differently ordered, partly crystalline or of several phases.", "our tests": "We haven't tested the size of the glass's cell, or the speed of its quench.", "lab check": "This method missed its lab check on glasses. r²SCAN (or PBEsol, for one with moments) was off by a factor of 1.5 on average, where our limit for passing is 1.35, against the measured resistivities of 14 amorphous alloys of transition metals with Si, Al or N. It was too low for 12 of them, and sevenfold too low for the richest in Si. It also put two of Ti with Si in the wrong order, among three pairs that differ only in composition. All were of two elements, only one had N, and none had Cu, Ru, Rh, Ir, B, C, O or two transition metals.", "doubts": ["Some of these results are doubtful; see the notes after them."], "results": {"r²SCAN": {"the residual resistivity, in µΩ·cm": 203, "the same from each cell alone, µΩ·cm": [206, 192, 212], "the same from η of 0.2 to 0.6 eV, µΩ·cm": 201, "states at the Fermi level, per eV and atom": 0.41}, "PBEsol": {"the residual resistivity, in µΩ·cm": 190, "the same from each cell alone, µΩ·cm": [195, 179, 195], "the same from η of 0.2 to 0.6 eV, µΩ·cm": 188, "states at the Fermi level, per eV and atom": 0.46}, "LDA": {"the residual resistivity, in µΩ·cm": 187, "the same from each cell alone, µΩ·cm": [194, 177, 192], "the same from η of 0.2 to 0.6 eV, µΩ·cm": 186, "states at the Fermi level, per eV and atom": 0.46}}, "the methods' range, as % of their mean": 8, "each element's rough share of the states at the Fermi level within the atoms' spheres, in r²SCAN, %": {"Ta": 92, "Si": 3, "N": 5}, "the relaxed cells, in PBEsol": {"density, g/cm³": 13.5, "shortest and typical distance from an atom of the first element to the nearest of the second, Å": {"Si–Si": [2.27, 2.89], "Si–N": [2.35, 3.14], "Si–Ta": [2.47, 2.56], "N–N": [2.5, 2.79], "N–Ta": [1.94, 2.06], "Ta–Ta": [2.58, 2.81]}}, "the first cell": {"vectors, Å": [[12.594, 0.0, 0.0], [0.0, 12.594, 0.0], [0.0, 0.0, 12.594]], "atoms, Å": [["N", 5.32, 3.04, 4.88], ["N", 8.04, 10.02, 11.68], ["N", 3.95, 8.7, 5.38], ["N", 0.12, 12.51, 9.82], ["N", 7.64, 6.83, 12.37], ["N", 5.99, 0.69, 6.39], ["N", 1.19, 11.47, 12.47], ["N", 4.94, 5.46, 7.75], ["N", 6.79, 0.01, 9.08], ["N", 0.95, 4.39, 3.75], ["N", 8.79, 12.43, 10.96], ["N", 10.43, 3.57, 1.77], ["N", 10.28, 12.54, 1.92], ["N", 4.95, 10.6, 3.35], ["N", 12.04, 12.19, 5.8], ["N", 2.84, 2.41, 6.24], ["N", 5.67, 8.94, 0.7], ["N", 5.73, 2.44, 10.5], ["N", 2.35, 9.35, 11.06], ["N", 6.68, 8.44, 6.02], ["N", 8.93, 8.94, 9.37], ["N", 0.53, 1.6, 4.45], ["N", 1.02, 2.07, 8.13], ["N", 3.08, 3.84, 11.11], ["N", 2.95, 4.1, 8.41], ["N", 8.31, 5.12, 3.49], ["N", 10.84, 10.79, 12.34], ["N", 8.01, 11.9, 5.06], ["N", 10.71, 7.26, 1.89], ["N", 3.35, 7.32, 9.79], ["N", 3.95, 1.07, 8.67], ["N", 0.73, 5.23, 0.86], ["N", 4.87, 12.33, 11.37], ["N", 7.43, 2.92, 7.77], ["N", 6.4, 0.04, 2.59], ["Si", 5.71, 9.41, 9.45], ["Si", 0.78, 1.58, 1.62], ["Si", 8.22, 5.92, 9.42], ["Si", 0.52, 7.71, 4.51], ["Si", 10.02, 8.21, 6.46], ["Si", 10.91, 10.48, 3.55], ["Si", 9.87, 0.17, 8.27], ["Si", 9.74, 1.91, 4.74], ["Si", 4.23, 5.7, 4.03], ["Si", 2.78, 7.3, 0.99], ["Si", 3.6, 0.62, 3.69], ["Si", 5.04, 4.39, 2.11], ["Si", 0.16, 5.58, 9.06], ["Si", 7.77, 7.91, 3.02], ["Si", 2.62, 11.16, 7.17], ["Si", 8.92, 9.98, 2.6], ["Si", 8.01, 1.52, 0.73], ["Si", 12.06, 7.97, 11.79], ["Si", 0.03, 9.18, 8.39], ["Si", 11.86, 2.93, 11.39], ["Si", 11.45, 4.1, 7.25], ["Ta", 4.77, 11.77, 9.23], ["Ta", 5.31, 6.9, 9.23], ["Ta", 11.82, 3.11, 3.29], ["Ta", 4.18, 8.28, 11.62], ["Ta", 3.06, 9.52, 9.11], ["Ta", 5.96, 12.04, 4.64], ["Ta", 10.1, 5.45, 2.54], ["Ta", 11.67, 0.31, 3.59], ["Ta", 6.14, 3.1, 0.0], ["Ta", 7.71, 8.14, 7.82], ["Ta", 5.67, 8.83, 4.2], ["Ta", 7.14, 2.31, 5.72], ["Ta", 6.95, 4.89, 7.31], ["Ta", 7.53, 8.08, 10.66], ["Ta", 4.59, 4.07, 9.61], ["Ta", 4.27, 3.96, 6.4], ["Ta", 2.8, 6.19, 8.08], ["Ta", 5.83, 2.0, 3.14], ["Ta", 6.49, 5.54, 11.35], ["Ta", 5.87, 1.68, 8.31], ["Ta", 5.24, 9.8, 6.88], ["Ta", 7.39, 11.91, 7.15], ["Ta", 0.23, 7.01, 1.8], ["Ta", 11.93, 5.3, 4.84], ["Ta", 3.43, 2.34, 1.59], ["Ta", 12.44, 6.99, 6.95], ["Ta", 1.48, 3.45, 9.82], ["Ta", 9.7, 5.87, 7.3], ["Ta", 6.83, 0.67, 11.09], ["Ta", 10.59, 7.41, 9.37], ["Ta", 8.49, 0.2, 3.09], ["Ta", 2.24, 12.03, 1.78], ["Ta", 7.46, 5.61, 1.47], ["Ta", 12.1, 11.74, 1.06], ["Ta", 6.48, 4.71, 4.34], ["Ta", 10.06, 10.19, 8.12], ["Ta", 9.94, 12.18, 5.77], ["Ta", 7.93, 8.67, 0.67], ["Ta", 2.16, 2.76, 4.35], ["Ta", 5.96, 10.53, 11.91], ["Ta", 3.78, 1.68, 11.07], ["Ta", 10.65, 7.91, 3.95], ["Ta", 12.3, 5.47, 11.66], ["Ta", 9.57, 1.75, 10.9], ["Ta", 9.27, 3.98, 12.59], ["Ta", 2.05, 5.71, 5.23], ["Ta", 8.45, 3.04, 2.73], ["Ta", 10.89, 11.93, 10.58], ["Ta", 4.97, 0.14, 0.9], ["Ta", 10.4, 4.37, 9.81], ["Ta", 11.94, 1.77, 6.18], ["Ta", 7.6, 3.37, 9.87], ["Ta", 1.35, 7.69, 10.13], ["Ta", 9.42, 2.54, 7.5], ["Ta", 3.87, 9.81, 1.67], ["Ta", 10.95, 9.21, 1.22], ["Ta", 6.54, 10.59, 2.14], ["Ta", 9.38, 4.32, 5.18], ["Ta", 1.43, 3.81, 7.04], ["Ta", 10.76, 1.7, 0.95], ["Ta", 12.39, 11.73, 7.86], ["Ta", 11.91, 9.85, 5.79], ["Ta", 7.95, 6.86, 5.28], ["Ta", 8.23, 9.83, 5.16], ["Ta", 1.36, 9.38, 0.34], ["Ta", 2.32, 5.05, 2.28], ["Ta", 3.9, 0.73, 6.47], ["Ta", 1.39, 12.31, 5.13], ["Ta", 9.97, 9.36, 11.16], ["Ta", 11.81, 1.78, 9.08], ["Ta", 2.91, 7.84, 3.61], ["Ta", 0.86, 9.99, 3.27], ["Ta", 0.9, 0.8, 11.6], ["Ta", 4.94, 6.94, 6.2], ["Ta", 4.05, 5.1, 12.41], ["Ta", 3.05, 11.26, 11.58], ["Ta", 2.02, 0.47, 8.98], ["Ta", 9.89, 6.78, 12.53], ["Ta", 1.58, 3.54, 12.58], ["Ta", 2.14, 8.61, 6.45], ["Ta", 7.92, 10.96, 9.76], ["Ta", 5.26, 7.25, 1.83], ["Ta", 3.4, 10.61, 4.56], ["Ta", 8.96, 11.67, 0.37]]}, "notes_on_the_results": {"doubts": ["Its Si atoms have on average 0.0 N within 2.2 Å. So fast a quench keeps much of the melt's chemical order, and a real film may have more such bonds, and another resistivity."]}, "run_times": ["melting and quenching, on the learned potential PET-MAD-XS, 3 runs (140 atoms): 1,104 to 1,137 s each on 4 vCPUs (AMD EPYC).", "relaxations with the learned potential PET-MAD, and not DFT, 3 runs (140 atoms): 20 to 49 s each on 4 vCPUs (AMD EPYC).", "PBEsol relaxation, in VASP, 3 runs (140 atoms): 1,820 to 2,391 s each on 32 vCPUs (AMD EPYC).", "r²SCAN single point with optical matrix elements, in VASP, 3 runs (140 atoms): 565 to 1,121 s each on 32 vCPUs (AMD EPYC).", "PBEsol single point with optical matrix elements, in VASP, 3 runs (140 atoms): 629 to 790 s each on 32 vCPUs (AMD EPYC, Intel Xeon).", "LDA single point with optical matrix elements, in VASP, 3 runs (140 atoms): 447 to 596 s each on 32 vCPUs (AMD EPYC, Intel Xeon)."]}